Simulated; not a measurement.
{"formula": "NaYMnBr6", "space_group": "P-31c", "property": "relaxed structure and formation energy", "method": {"name": "r²SCAN+U+rVV10 (U = 1.7 eV on Mn)", "program": "dft", "known_error": "On oxides and halides with a U in our tests, it missed measured formation enthalpies by 0.03 eV per atom and volumes by 2% on average. Its competing phases and elements may have used any of our builds. Put on one zero, their energies agreed within 0.13 meV per atom in nine of ten, but about one magnetic run in fifty ended in another state."}, "notes": ["A learned potential took the relaxation's first steps, and DFT finished it. No distortion of lower symmetry was looked for, except any that an order of spins or orbitals brings, so the crystal may be unstable against one.", "The hull is built from a list of measured and predicted phases of these elements, in the same method. Most of those were relaxed by a learned potential and then loosely by DFT, which in a few left the potential's cell as it was.", "The energies of the metals with a U, and of O₂, F₂ and Cl₂, each have a shift that is fitted to measured formation enthalpies.", "Our list of phases has no other structure of this formula, so none was compared.", "In our tests on five chlorides and bromides, the gap in r²SCAN with a U was up to 1.5 eV too narrow.", "r²SCAN+U+rVV10 can choose the wrong magnetic order, or give one to a crystal that really has none."], "caution": "Some of these results are doubtful; see the notes after them.", "values": {"formation_energy_eV_per_atom": -1.761, "energy_above_hull_meV_per_atom": 6, "band_gap_eV": 4.05, "gap_is_direct": false, "least_direct_gap_eV": 4.12, "density_g_per_cm3": 3.99, "volume_Å3_per_atom": 29.89, "magnetic_order": "antiferromagnetic", "kind_of_order_is_decided_in_this_method": false, "net_moment_μB_per_formula_unit": 0.0, "dimensions_of_bonding": 3, "is_polar": false, "nearest_neighbours_Å": {"Mn–Br": 2.7, "Y–Br": 2.79, "Na–Br": 2.95}, "neighbours": {"Na": "6 Br at 2.95 Å [NaBr₆ octahedron]", "Y": "6 Br at 2.79 Å [YBr₆ octahedron, angles 84 to 93°]", "Mn": "6 Br at 2.70 Å [MnBr₆ octahedron]", "Br": "1 Mn at 2.70 Å, 1 Y at 2.79 Å and 1 Na at 2.95 Å"}, "lowest_mixture_of_other_formulas": [{"formula": "YBr3", "space_group": "C2/m", "share_of_atoms": 0.444, "formation_energy_eV_per_atom": -2.13, "structure_is_from": "the Materials Project"}, {"formula": "MnBr2", "space_group": "P-3m1", "share_of_atoms": 0.333, "formation_energy_eV_per_atom": -1.259, "structure_is_from": "the Materials Project"}, {"formula": "NaBr", "space_group": "Fm-3m", "share_of_atoms": 0.222, "formation_energy_eV_per_atom": -1.8, "structure_is_from": "the Materials Project"}], "energy_above_that_mixture_meV_per_atom": 6}, "structure": {"cell": {"a": 6.947, "c": 12.87}, "sites": [["Na", "2b", 0, 0, 0], ["Y", "2c", "1/3", "2/3", 0.25], ["Mn", "2d", "2/3", "1/3", 0.25], ["Br", "12i", 0.0106, 0.3575, 0.6284]], "relaxed_in": "r²SCAN+U+rVV10 (U = 1.7 eV on Mn)", "before_relaxation": {"source": "a calculated one from the Alexandria database", "space_group": "P-31c", "cell": {"a": 7.047, "c": 13.424}, "sites": [["Na", "2b", 0, 0, 0], ["Y", "2c", "1/3", "2/3", 0.25], ["Mn", "2d", "2/3", "1/3", 0.25], ["Br", "12i", 0.0119, 0.3628, 0.6329]]}}, "notes_on_the_results": {"notes": ["The lowest orders that were compared lie within 1 meV per magnetic atom of each other, so in this method the crystal would order only below about 10 K, if at all, unless other pairs of spins couple more strongly.", "Through its 6 Br, Na shares corners with 6 Y and 6 Mn. Through its 6 Br, Y shares edges with 3 Mn, and corners with 6 Na. Through its 6 Br, Mn shares edges with 3 Y, and corners with 6 Na.", "The formation energy is relative to bcc Na, hcp Y (ferromagnetic in r²SCAN+rVV10, unlike the real metal; the moments lower that metal by about 40 meV per Y atom), Mn's fitted energy and solid Br₂.", "The magnetic order is undecided, since the lowest states are too close to rank with confidence.", "The gap depends on the order: in r²SCAN+U+rVV10 and on the same k-points, another state, with a net moment of 5.0 μB per formula unit, has a gap that is 0.07 eV narrower.", "Occupations of the d shells' natural orbitals, out of 1 for each spin, with U = 1.7 eV on Mn: Mn, majority 1.00 × 5 and minority 0.10 × 2, 0.02 × 3.", "The band gap is indirect, from a point near k = (0, 0, 0.25) to M. The least direct gap lies at a point near k = (0.46, 0.08, 0.5). Here k is in the reciprocal axes of the conventional cell."]}, "run_times": {"relaxation_and_ground_state": ["The learned potential PET-OMat, first guess at the structure, which DFT may not use (18 atoms): 8 s on 4 vCPUs (Intel Xeon).", "r²SCAN+U+rVV10 single point, 3 runs (18 atoms, 32 k-points, spin-polarised): from 12 s to 23 s (both of those: light settings) on 4 vCPUs, summing to 49 s.", "r²SCAN+U+rVV10 single point, 6 runs (spin-polarised): from 6 s (18 atoms, 75 k-points) to 37 s (36 atoms, 16 k-points, light settings) on 16 vCPUs, summing to 2.2 min.", "r²SCAN+U+rVV10 relaxation (18 atoms, 32 k-points, spin-polarised, 6 steps): 19 s on 16 vCPUs (Intel Xeon).", "r²SCAN+U+rVV10 single point with band energies, 3 runs (18 atoms, 75 k-points, spin-polarised): from 12 s (bands at 25 k-points) to 36 s (bands at 21 k-points) on 16 vCPUs, summing to 60 s.", "Together these used 60 vCPU-minutes."]}}